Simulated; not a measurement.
{"formula": "La2ScIr4Sb3", "space_group": "P-4m2", "property": "orbital make-up of the electronic states", "method": {"name": "r²SCAN, with Löwdin's projections of the states", "program": "our DFT code", "known_error": "In our tests on 61 crystals, our DFT code and VASP agreed within 0.05 eV on a centre and 1 point on a share nine times in ten, but another choice of orbitals often changes a share by 10 to 60% of itself, and typically moves a centre by 0.1 eV, or by 0.3 for an early metal's d and 0.7 for a metal's p."}, "notes": ["Our DFT code projects the states on free atoms' orbitals, made orthogonal by Löwdin's method, and our own script averages over energy, so counts and shares are approximate.", "A shell's centre is the mean energy of the middle 80% of its filled states, over all its element's atoms, and its marks are the means around their 10% and 90% points. Its count includes its share of the bonds, so a formally empty shell has one too.", "Energies are from the Fermi level, and states are counted down to −12 eV, or −17 for La 5d, Sc 3d, Sb 5s and Sb 5p. A shell may have gaps between its marks, so its centre is a mean and needn't be a level. Weight in a distant band can pull a mark far out, and the centre too.", "Densities of states are of both spins, and are converged to about 5%, except beside narrow peaks and in dips. Those at the Fermi level are averaged over about 0.1 eV, so beside a steep edge they take in its tail.", "The rest of the states lies in shells that aren't named, such as most elements' outer s, or in no orbital, as between the atoms. Most metals' empty p shells aren't projected on, so their neighbours' counts and shares take in part of that weight.", "The d shells of La and Sc are wide enough to take in part of the neighbours' states, so their weight in the filled states and at the Fermi level can be too high.", "The f shell of La is empty in the free atom, so its count is mixed in from other states, and its weight in the filled states and at the Fermi level depends much on the projection.", "These states are calculated without spin–orbit coupling, which would split Ir 5d and Sb 5p."], "structure": {"cell": {"a": 4.341, "c": 11.424}, "sites": [["La", "2g", 0, 0.5, 0.2564], ["Sc", "1a", 0, 0, 0], ["Ir", "1c", 0.5, 0.5, 0.5], ["Ir", "1d", 0, 0, 0.5], ["Ir", "2g", 0, 0.5, 0.86], ["Sb", "1b", 0.5, 0.5, 0], ["Sb", "2g", 0, 0.5, 0.6326]], "relaxed_in": "r²SCAN", "starting_structure": "a calculated one from the Alexandria database"}, "values": {"filled_shells": {"La 5d": {"electrons_per_atom": 2.2, "centre_eV": -2.7, "lower_mark_eV": -7.5, "upper_mark_eV": -0.4}, "La 4f": {"electrons_per_atom": 0.2, "centre_eV": -1.88, "lower_mark_eV": -4.7, "upper_mark_eV": -0.2}, "Sc 3d": {"electrons_per_atom": 1.8, "centre_eV": -2.49, "lower_mark_eV": -5.5, "upper_mark_eV": -0.3}, "Ir 5d": {"electrons_per_atom": 8.2, "centre_eV": -2.93, "lower_mark_eV": -5.0, "upper_mark_eV": -1.4}, "Sb 5s": {"electrons_per_atom": 1.5, "centre_eV": -10.66, "lower_mark_eV": -11.4, "upper_mark_eV": -6.1}, "Sb 5p": {"electrons_per_atom": 3.4, "centre_eV": -4.35, "lower_mark_eV": -6.2, "upper_mark_eV": -1.1}}, "states_at_the_fermi_level_per_eV_per_atom": 0.53, "mean_states_per_eV_per_atom_in_ranges_from_the_fermi_level": {"−1.5 to 0 eV": 0.54, "−0.3 to 0 eV": 0.47, "0 to 0.3 eV": 0.61, "0 to 1.5 eV": 0.52}, "shares_at_the_fermi_level_percent": {"La 5d": 27, "Ir 5d": 25, "Sb 5p": 15, "Sc 3d": 14, "La 4f": 4, "Sb 5s": 2, "the rest": 13}, "states_at_the_fermi_level_per_eV_per_atom_of_its_element": {"La 5d": 0.72, "La 4f": 0.11, "Sc 3d": 0.75, "Ir 5d": 0.33, "Sb 5s": 0.027, "Sb 5p": 0.26}}, "ground_state": {"method": "r²SCAN", "program": "our DFT code", "energy_above_hull_meV_per_atom": 95, "magnetic_order": "none"}, "notes_on_the_results": {"notes": ["Within 1.5 eV of the Fermi level the density of states, per eV and atom and averaged over about 0.1 eV, is highest (0.95) at +0.35 eV. It stays above half of that from −0.13 to +0.78 eV. Within 1.5 eV of the Fermi level it is lowest (0.24) at +1.00 eV."]}, "run_times": {"this_property": ["Our DFT code, r²SCAN single point with density of states (10 atoms, 192 k-points, 1,350-point k-mesh for the density of states): 30 s on 16 vCPUs (AMD EPYC)."]}}